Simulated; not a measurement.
{"formula": "V3W3B8", "space_group": "Pmm2", "property": "relaxed structure and formation energy", "method": {"name": "r²SCAN", "program": "dft", "known_error": "On magnetic metals in our tests, it missed measured formation enthalpies by 0.08 eV per atom and volumes by 2% on average. Its competing phases and elements may have used any of our builds. Put on one zero, their energies agreed within 0.13 meV per atom in nine of ten, but about one magnetic run in fifty ended in another state."}, "notes": ["A learned potential took the relaxation's first steps, and DFT finished it. No distortion of lower symmetry was looked for, except any that an order of spins or orbitals brings, so the crystal may be unstable against one.", "The values with spin–orbit coupling rest on a further run, with no atom moved and the spins started along c. All the others leave it out.", "The hull is built from a list of measured and predicted phases of these elements, in the same method. Most of those were relaxed by a learned potential and then loosely by DFT, which in a few left the potential's cell as it was.", "In our tests the cohesive energies of 22 transition metals missed by 0.4 eV per atom on average, and a compound carries its elements' errors in proportion.", "The states at the Fermi level are averaged over about 0.1 eV.", "A label such as V1 counts that element's sites, in the structure's order.", "The formation energy is relative to bcc V, bcc W and α-rhombohedral B.", "Our list of phases has no other structure of this formula, so none was compared."], "caution": "Some of these results are doubtful; see the notes after them.", "values": {"formation_energy_eV_per_atom": -0.622, "energy_above_hull_meV_per_atom": 22, "cohesive_energy_eV_per_atom": 6.87, "band_gap_eV": 0.0, "states_at_fermi_level_per_eV_per_atom": 0.32, "unenhanced_sommerfeld_coefficient_mJ_per_K2_per_mol_of_atoms": 0.76, "density_g_per_cm3": 10.33, "volume_Å3_per_atom": 9.08, "magnetic_order": "antiferromagnetic", "kind_of_order_is_decided_in_this_method": false, "net_moment_μB_per_formula_unit": 0.0, "formation_energy_with_spin_orbit_eV_per_atom": -0.612, "band_gap_with_spin_orbit_eV": 0.0, "states_at_fermi_level_with_spin_orbit_per_eV_per_atom": 0.33, "dimensions_of_bonding": 3, "is_polar": true, "nearest_neighbours_Å": {"B–B": 1.71, "V–B": 2.21, "W–B": 2.29}, "neighbours": {"V1": "7 B (2 at 2.21, 4 at 2.27 and 1 at 2.42 Å), 4 W at 2.74 Å and 6 V (2 at 2.89, 2 at 3.03 and 2 at 3.10 Å)", "V2": "12 B (8 at 2.33, 2 at 2.37 and 2 at 2.38 Å), 4 W at 2.96 Å and 4 V (2 at 3.03 and 2 at 3.10 Å)", "V3": "12 B at 2.32 to 2.37 Å, 6 V (2 at 2.89, 2 at 3.03 and 2 at 3.10 Å) and 2 W at 2.94 Å", "W1 and W3": "7 B at 2.29 to 2.53 Å, 8 W at 2.81 to 3.10 Å and 2 V at 2.94 to 2.96 Å", "W2": "7 B (6 at 2.29 and 1 at 2.35 Å), 6 V (4 at 2.74 and 2 at 2.96 Å) and 4 W (2 at 3.03 and 2 at 3.10 Å)", "B1": "2 B at 1.79 Å (116° apart), 4 W at 2.29 Å and 3 V (2 at 2.38 and 1 at 2.42 Å)", "B2 and B7": "2 B at 1.78 Å (116° apart), 5 W at 2.29 to 2.53 Å and 2 V at 2.36 to 2.37 Å", "B3, B5 and B6": "3 B at 1.71 to 1.79 Å, 2 W at 2.29 Å and 4 V at 2.32 to 2.33 Å", "B4": "3 B (1 at 1.71 and 2 at 1.77 Å) and 6 V (2 at 2.21 and 4 at 2.34 Å)", "B8": "2 B at 1.77 Å (118° apart), 6 V (4 at 2.27 and 2 at 2.37 Å) and 1 W at 2.35 Å"}, "lowest_mixture_of_other_formulas": [{"formula": "VWB2", "space_group": "Amm2", "share_of_atoms": 0.571, "formation_energy_eV_per_atom": -0.699, "structure_is_by_analogy": true}, {"formula": "VB2", "space_group": "P6/mmm", "share_of_atoms": 0.214, "formation_energy_eV_per_atom": -0.774, "structure_is_from": "the Materials Project"}, {"formula": "WB2", "space_group": "P6_3/mmc", "share_of_atoms": 0.214, "formation_energy_eV_per_atom": -0.367, "structure_is_from": "our own calculations"}], "energy_above_that_mixture_meV_per_atom": 22}, "structure": {"cell": {"a": 3.032, "b": 3.098, "c": 13.535}, "sites": [["V", "1a", 0, 0, 0], ["V", "1b", 0, 0.5, 0.3127], ["V", "1c", 0.5, 0, 0.8184], ["W", "1a", 0, 0, 0.6319], ["W", "1d", 0.5, 0.5, 0.1245], ["W", "1d", 0.5, 0.5, 0.5002], ["B", "1a", 0, 0, 0.1787], ["B", "1a", 0, 0, 0.445], ["B", "1b", 0, 0.5, 0.7564], ["B", "1b", 0, 0.5, 0.8831], ["B", "1c", 0.5, 0, 0.2491], ["B", "1c", 0.5, 0, 0.3756], ["B", "1d", 0.5, 0.5, 0.687], ["B", "1d", 0.5, 0.5, 0.951]], "relaxed_in": "r²SCAN", "before_relaxation": {"source": "a calculated one, made by putting other elements into a structure from the Materials Project or the Crystallography Open Database and relaxing it with the learned potential PET-OMat", "space_group": "Pmm2", "cell": {"a": 3.026, "b": 3.126, "c": 13.651}, "sites": [["V", "1a", 0, 0, 0], ["V", "1b", 0, 0.5, 0.3129], ["V", "1c", 0.5, 0, 0.8203], ["W", "1a", 0, 0, 0.6336], ["W", "1d", 0.5, 0.5, 0.1249], ["W", "1d", 0.5, 0.5, 0.4991], ["B", "1a", 0, 0, 0.1792], ["B", "1a", 0, 0, 0.4444], ["B", "1b", 0, 0.5, 0.7573], ["B", "1b", 0, 0.5, 0.8833], ["B", "1c", 0.5, 0, 0.2493], ["B", "1c", 0.5, 0, 0.3752], ["B", "1d", 0.5, 0.5, 0.6881], ["B", "1d", 0.5, 0.5, 0.9511]]}}, "notes_on_the_results": {"notes": ["The magnetic order is undecided, since the lowest states are too close to rank with confidence. Only some starts reach its moments, and DFT often gives such a metal moments that the real one lacks, so this one's may not be real."]}, "run_times": {"relaxation_and_ground_state": ["The learned potential PET-OMat, first guess at the structure, which DFT may not use (14 atoms): 7 s on 4 vCPUs (AMD EPYC).", "r²SCAN single point, 13 runs: from 10 s (14 atoms, 252 k-points, light settings) to 2.1 min (28 atoms, 128 k-points, spin-polarised, light settings) on 4 vCPUs, summing to 8.6 min.", "r²SCAN single point, 5 runs (spin-polarised): from 30 s to 57 s (both of those: 28 atoms, 128 k-points, light settings) on 16 vCPUs, summing to 4.0 min.", "r²SCAN relaxation (14 atoms, 288 k-points, 5 steps): 42 s on 4 vCPUs (Intel Xeon Platinum 8488C).", "r²SCAN relaxation, 3 runs: from 17 s (14 atoms, 768 k-points, 4 steps) to 1.8 min (28 atoms, 384 k-points, spin-polarised, 5 steps) on 16 vCPUs (AMD EPYC), summing to 2.4 min.", "r²SCAN single point with band energies (28 atoms, 384 k-points, bands at 169 k-points, spin-polarised): 7 s on one H100 GPU.", "r²SCAN single point with density of states (28 atoms, 147 k-points, 1,176-point k-mesh for the density of states, spin-polarised): 2.4 min on 16 vCPUs (Intel Xeon).", "r²SCAN+SOC single point with density of states (28 atoms, 147 k-points, 1,176-point k-mesh for the density of states): 14 min on 16 vCPUs (AMD EPYC).", "Together these used 6.7 vCPU-hours and 7 s of an H100."]}}